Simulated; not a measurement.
{"formula": "Nb3V2Mo3", "space_group": "Immm", "property": "electric field gradients and quadrupole couplings", "method": {"name": "r²SCAN", "program": "dft", "known_error": "In our tests on 74 crystals, 83 quadrupole couplings of various elements lay typically 10% from the measured ones, and within 25% four times in five, though small ones can be far off."}, "notes": ["The gradients are for atoms at rest. Vzz is the tensor's principal value of largest size. A coupling is the size of eQVzz/h, for the isotope's tabulated quadrupole moment Q (Stone, IAEA, INDC(NDS)-0833, 2021). A site's number counts its element's sites in the structure's order."], "caution": "Some of these results are doubtful; see the notes after them.", "values": {"sites": {"Nb1": {"Vzz_1e21_V_per_m2": -1.51, "asymmetry": 0.88, "Vzz_axis": "along c", "isotope": "93Nb", "quadrupole_coupling_size_MHz": 11.7, "highest_NQR_line_MHz": 1.82}, "Nb2": {"Vzz_1e21_V_per_m2": -1.5, "asymmetry": 0.85, "Vzz_axis": "along b", "isotope": "93Nb", "quadrupole_coupling_size_MHz": 11.6, "highest_NQR_line_MHz": 1.81}, "V": {"Vzz_1e21_V_per_m2": -0.14, "asymmetry": 0.34, "isotope": "51V", "quadrupole_coupling_size_MHz": 0.178, "highest_NQR_line_MHz": 0.038}, "Mo1": {"Vzz_1e21_V_per_m2": -2.85, "asymmetry": 0.88, "isotope": "95Mo", "quadrupole_coupling_size_MHz": 1.52, "highest_NQR_line_MHz": 0.41}, "Mo2": {"Vzz_1e21_V_per_m2": -1.22, "asymmetry": 0.45, "isotope": "95Mo", "quadrupole_coupling_size_MHz": 0.651, "highest_NQR_line_MHz": 0.188}}}, "structure": {"cell": {"a": 3.178, "b": 4.534, "c": 17.639}, "sites": [["Nb", "2a", 0, 0, 0], ["Nb", "4j", 0.5, 0, 0.3714], ["V", "4i", 0, 0, 0.246], ["Mo", "2c", 0.5, 0.5, 0], ["Mo", "4j", 0.5, 0, 0.1325]], "relaxed_in": "r²SCAN", "starting_structure": "a calculated one from the Alexandria database"}, "ground_state": {"method": "r²SCAN", "program": "dft", "energy_above_hull_meV_per_atom": 29, "magnetic_order": "none"}, "notes_on_the_results": {"notes": ["At Nb1, a coarser mesh of k-points changes the gradient by 6%.", "By Löwdin's projections, Nb1's d orbitals hold 4.27 electrons, and dxy + dx²−y² − (dxz + dyz)/2 − dz² is +0.04, with z along the axis of Vzz; Nb2's d orbitals hold 4.36 electrons, and dxy + dx²−y² − (dxz + dyz)/2 − dz² is +0.03, with z along the axis of Vzz. These counts move charge from anions to cations, so they compare only between sites with like neighbours, and to about 0.03 electron. A positive imbalance makes Vzz more positive, but uneven p orbitals, which aren't counted, often outweigh it.", "At V, Mo1 and Mo2, a coarser mesh of k-points may change the gradient by up to a quarter, or by 0.04 × 10²¹ V/m² where it is small.", "Where the asymmetry is near 1, Vzz's sign and axis say little."]}, "run_times": {"this_property": ["r²SCAN single point with electric field gradients, 2 runs (8 atoms): 15 s (1,620 k-points) and 26 s (3,240 k-points) on 16 vCPUs (AMD EPYC).", "r²SCAN single point (8 atoms, 768 k-points): 43 s on 4 vCPUs (AMD EPYC).", "Together these used 14 vCPU-minutes."]}}